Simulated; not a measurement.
{"formula": "InAlP2", "space_group": "P-4m2", "property": "a dopant's or impurity's charge states, levels and formation energy", "of": {"defect": "Si on P's site"}, "series": ["Guests on P's site in InAlP2 (P-4m2)", "Si on P's site in different crystals"], "results": {"r²SCAN": {"method": {"name": "r²SCAN supercell at one k-point, searched from several starting structures in PBEsol, corrected for its size, and set against HSE06's band edges", "program": "VASP 6.6.1 for the supercells and the alignment of the band edges, and our DFT code for the host's permittivities, gap in HSE06 and competing phases, with our own scripts for the search, the relaxations and the size correction", "known_error": "As it's run here, 23 levels of single acceptors were 0.20 eV from measured ones on average, or 48% of their mean depth, and mostly too deep. It gave no value for 1 more, which may be the harder ones. The tests of the method as it's run here weren't blind: the calculation, and our rules for which values count, were refined after results on those cases had been seen, though nothing was fitted to them. With earlier builds and no larger supercell, a blind test missed our pass mark on 15 acceptors, whose depths were 0.20 eV from measured ones on average (75% of the mean depth), and mostly too large. Formation energies were checked only for 8 interstitial 3d metals in Si, and were 0.43 eV (16%) from measured ones on average, and mostly too low.", "formation_energies": "They are VASP's, all shifted by under 0.01 eV, which is our DFT code's difference from it on single points at a charge of −1, each with its own elements. That is because VASP's PAW files here are lighter."}, "values": {"host_band_gap_in_HSE06_eV": 2.27, "stable_charges": [1, 0, -1], "transition_levels": [{"charges": "+1/0", "above_valence_band_eV": 0.07, "below_conduction_band_eV": 2.2}, {"charges": "0/-1", "above_valence_band_eV": 0.71, "below_conduction_band_eV": 1.56}], "formation_energy_with_fermi_level_at_valence_band_top_eV": {"+1": 1.56, "0": 1.64, "-1": 2.35}, "formation_energy_with_fermi_level_in_mid_gap_eV": 1.21, "growth_for_these_energies": {"favours_the_defect": "most", "chemical_potentials_from_elements_at_0_K_eV": {"Si": 0.0, "P": -0.76}, "in_equilibrium_with": ["the phases into which the crystal would decompose, in its place", "elemental In", "elemental Si", "solid InP from the Materials Project"]}, "unpaired_electrons": {"+1": 0, "0": 1, "-1": 0}, "capture_of_a_carrier": {"charge_before": 0, "captures": "electron", "zero_phonon_line_eV": 1.56, "relaxation_energy_eV": 0.24, "mean_phonon_energy_meV": 33, "huang_rhys_factor": 7.2, "classical_barrier_to_nonradiative_capture_eV": 1.83, "emission_peak_if_radiative_eV": 1.32, "emission_width_at_300_K_eV": 0.28}}, "bader_charges": {"method": "Bader's partition of r²SCAN's density in our DFT code, on VASP's structures and spins, in units of e. They are usually much smaller than formal charges.", "by_the_cell's_charge": {"+1": {"guest": -1.13, "atom_that_it_replaces": -1.59, "nearest_neighbours": [{"element": "In", "count": 2, "mean_charge": 0.81, "in_the_perfect_crystal": 0.97}, {"element": "Al", "count": 2, "mean_charge": 2.16, "in_the_perfect_crystal": 2.2}]}, "0": {"guest": -1.27, "atom_that_it_replaces": -1.59, "nearest_neighbours": [{"element": "In", "count": 2, "mean_charge": 0.79, "in_the_perfect_crystal": 0.97}, {"element": "Al", "count": 2, "mean_charge": 2.15, "in_the_perfect_crystal": 2.2}]}, "−1": {"guest": -1.39, "atom_that_it_replaces": -1.59, "nearest_neighbours": [{"element": "In", "count": 2, "mean_charge": 0.74, "in_the_perfect_crystal": 0.97}, {"element": "Al", "count": 2, "mean_charge": 2.13, "in_the_perfect_crystal": 2.2}]}}}, "second_code": {"method": "Our DFT code repeated the stable states in r²SCAN as single points on VASP's structures and spins, with its own PAW files and its own energies of the elements. It then searched each for a lower electronic state, with the spin free and the atoms held. The structures, the band edges, any change in a larger supercell and any hydrogen-like estimate are taken from the first calculation, so those aren't checked.", "levels_above_valence_band": {"(+1/0)": {"VASP_eV": 0.07, "dft_eV": 0.07, "difference_as_percent_of_the_gap": 0.1}, "(0/−1)": {"VASP_eV": 0.71, "dft_eV": 0.7, "difference_as_percent_of_the_gap": -0.3}}, "formation_energy_from_the_elements_in_mid_gap": {"VASP_eV": 1.97, "dft_eV": 1.97, "difference_as_percent": 0.1}, "search_by_charge": {"+1": "It found no state more than 0.05 eV lower.", "0": "It found no state more than 0.05 eV lower.", "−1": "It found no state more than 0.05 eV lower."}}, "g0w0": {"method": "Our DFT code ran G₀W₀ from r²SCAN, without spin–orbit coupling, on the host's own cell, with a k-mesh of 4×4×3, and on the defect's closed shells, with the supercell's 48 sites and one k-point. A closed shell's quasiparticle gives the level with the atoms held, and our own code corrects that for the cell's size, taking its charge as a point. VASP's energy of the relaxation that follows is added where an electron leaves, and subtracted where one arrives. A level that takes several electrons at once is the mean of its steps. These levels weren't converged in the cell's size or checked against measurements, and a d or f level can depend strongly on the functional from which G₀W₀ starts.", "host's_gap_eV": 2.49, "levels": {"(+1/0)": {"r²SCAN's_level_as_percent_of_HSE06's_gap": 3, "G₀W₀'s_level_above_its_valence_band_eV": 0.15, "as_percent_of_its_gap": 6, "steps": [{"from_charge": 1, "to_charge": 0, "G₀W₀'s_level_with_the_atoms_held_eV": 0.35, "r²SCAN's_relaxation_energy_eV": 0.21}]}, "(0/−1)": {"r²SCAN's_level_as_percent_of_HSE06's_gap": 31, "G₀W₀'s_level_above_its_valence_band_eV": 0.75, "as_percent_of_its_gap": 30, "steps": [{"from_charge": -1, "to_charge": 0, "G₀W₀'s_level_with_the_atoms_held_eV": 0.54, "r²SCAN's_relaxation_energy_eV": 0.21}]}}}}, "HSE06": {"method": {"name": "HSE06 supercell at one k-point, with the atoms relaxed from where r²SCAN left them after a search in PBEsol, and corrected for its size", "program": "Our DFT code, after the semilocal runs in VASP 6.6.1, with our own scripts for the search, the relaxations and the size correction", "known_error": "As it's run here, 22 levels of single acceptors were 0.12 eV from measured ones on average, or 29% of their mean depth. It gave no value for 2 more, which may be the harder ones. The tests of the method as it's run here weren't blind: the calculation, and our rules for which values count, were refined after results on those cases had been seen, though nothing was fitted to them."}, "values": {"host_band_gap_eV": 2.27, "stable_charges": [1, 0, -1], "transition_levels": [{"charges": "+1/0", "above_valence_band_eV": 0.03, "below_conduction_band_eV": 2.23}, {"charges": "0/-1", "above_valence_band_eV": 0.63, "below_conduction_band_eV": 1.64}], "capture_of_a_carrier": {"charge_before": 0, "captures": "electron", "zero_phonon_line_eV": 1.64, "relaxation_energy_eV": 0.29, "mean_phonon_energy_meV": 33, "huang_rhys_factor": 8.7, "classical_barrier_to_nonradiative_capture_eV": 1.58, "emission_peak_if_radiative_eV": 1.35, "emission_width_at_300_K_eV": 0.31}}}, "DD-RSH-CAM": {"method": {"name": "DD-RSH-CAM supercell at one k-point, with the atoms relaxed from where r²SCAN left them after a search in PBEsol, and corrected for its size", "program": "Our DFT code, after the semilocal runs in VASP 6.6.1, with our own scripts for the search, the relaxations and the size correction", "known_error": "As it's run here, 20 levels of single acceptors were 0.53 eV from measured ones on average, or 122% of their mean depth, and mostly too deep. We count that as a miss. It gave no value for 4 more, which may be the harder ones. The tests of the method as it's run here weren't blind: the calculation, and our rules for which values count, were refined after results on those cases had been seen, though nothing was fitted to them."}, "values": {"host_band_gap_eV": 2.38, "stable_charges": [1, 0, -1], "transition_levels": [{"charges": "+1/0", "above_valence_band_eV": 0.14, "below_conduction_band_eV": 2.24}, {"charges": "0/-1", "above_valence_band_eV": 0.74, "below_conduction_band_eV": 1.63}], "capture_of_a_carrier": {"charge_before": 0, "captures": "electron", "zero_phonon_line_eV": 1.63, "relaxation_energy_eV": 0.29, "mean_phonon_energy_meV": 33, "huang_rhys_factor": 8.8, "classical_barrier_to_nonradiative_capture_eV": 1.56, "emission_peak_if_radiative_eV": 1.35, "emission_width_at_300_K_eV": 0.31}}}}, "agreement": "The functionals r²SCAN, HSE06 and DD-RSH-CAM agree that this defect can turn positive (a donor level) or negative (an acceptor level), and that it is stable at a charge of +1, 0 and −1. A level counts here however deep it is, and needn't dope the crystal. Of the levels that can be compared, (+1/0) differs most: r²SCAN, HSE06 and DD-RSH-CAM put it 3%, 1% and 6% of the way up their gaps, and differ by 5% of the gap. These results aren't independent: the hybrids start from r²SCAN's structures and spins, or from each other's, and try no other charge, and r²SCAN takes HSE06's band edges.", "formation_energy_from_the_elements_in_mid_gap": {"about": "The guest comes from its element at 0 K, and any atom that it replaces returns to its own, so no compound limits their chemical potentials. The Fermi level is in the middle of HSE06's gap, and each method has its own lowest charge there. The elements have r²SCAN's structures and magnetic orders in each method, but for weak moments and moves worth under 0.05 eV, and any change that r²SCAN found in a larger supercell is added in each. Unless it's noted otherwise, the r²SCAN and rev-vdW-DF2 values are VASP's, shifted by our DFT code's difference from it on single points in r²SCAN. The HSE06 value comes from the same code and supercells as its levels, with no dispersion forces. The rev-vdW-DF2 value comes from single points in VASP on r²SCAN's structures and spins, at each charge within 0.5 eV of the lowest in r²SCAN. HSE06's and rev-vdW-DF2's formation energies haven't been checked against measurements.", "r²SCAN": {"program": "VASP, shifted towards our DFT code", "charge": -1, "energy_eV": 1.97}, "HSE06": {"program": "our DFT code", "charge": -1, "energy_eV": 1.95, "by_charge_with_fermi_level_at_valence_band_top_eV": {"+1": 2.42, "0": 2.45, "−1": 3.08}}, "rev-vdW-DF2": {"program": "VASP, shifted towards our DFT code", "charge": -1, "energy_eV": 1.71}, "agreement": {"on_the_sign": "they agree", "spread_eV": 0.26, "spread_as_percent_of_the_mean_size": 14}}, "explaining_quantities": {"about": "These are for the first supercell, and the charges that came out stable, except those whose energy is only an estimate. Each functional relaxes from the last one's structure, and stops once it's predicted to gain under 8 meV more (16 in r²SCAN, after its first step), so distances may be a few hundredths of an Å off its own minimum, or still the last one's. One k-point can split bonds that should be equal, by as much as 6% for a soft centre in a narrow gap, and so a splitting of that size doesn't show a real distortion. A guest's move off its site may be false too. Orbitals are Kohn–Sham ones at the supercell's one k-point, which misses the band edges, and count from that functional's own valence-band top with no correction for the cell's charge, so they aren't transition levels. The nearest atoms needn't all be bonded.", "host_band_edges_on_r²SCAN's_structure_with_the_mean_potentials_aligned": {"r²SCAN": {"valence_band_top_eV": 0.0, "conduction_band_bottom_eV": 1.92}, "HSE06": {"valence_band_top_eV": -0.27, "conduction_band_bottom_eV": 2.0}}, "host_static_permittivity_in_r²SCAN_principal_values": [10.9, 10.9, 11.0], "r²SCAN": {"moments_and_shares": "within VASP's atomic spheres", "nearest_atoms_of_the_replaced_atom_Å": {"Al": [2.39, 2.39], "In": [2.54, 2.54]}, "by_charge": {"+1": {"nearest_atoms_Å": {"Al": [2.44, 2.45], "In": [2.7, 2.74]}, "guest_off_its_site_Å": 0.18, "largest_move_of_a_host_atom_Å": 0.21, "the_cell's_moment_μB": 0, "highest_filled_orbital": {"eV": -0.33, "percent_on_the_guest": 11}, "lowest_empty_orbital": {"eV": 0.08, "percent_on_the_guest": 23}}, "0": {"no_atom_moved_in_this_functional": true, "nearest_atoms_Å": {"Al": [2.43, 2.42], "In": [2.6, 2.6]}, "guest_off_its_site_Å": 0.11, "largest_move_of_a_host_atom_Å": 0.11, "the_cell's_moment_μB": 1, "moment_on_the_guest_μB": 0.14, "highest_filled_orbital": {"eV": -0.16, "percent_on_the_guest": 18}, "lowest_empty_orbital": {"eV": 0.43, "percent_on_the_guest": 21}}, "-1": {"no_atom_moved_in_this_functional": true, "nearest_atoms_Å": {"Al": [2.41, 2.41], "In": [2.51, 2.51]}, "guest_off_its_site_Å": 0.03, "largest_move_of_a_host_atom_Å": 0.06, "the_cell's_moment_μB": 0, "highest_filled_orbital": {"eV": 0.22, "percent_on_the_guest": 20}, "lowest_empty_orbital": {"eV": 2.2, "percent_on_the_guest": 0}}}}, "HSE06": {"moments_and_shares": "Hirshfeld's and Voronoi's, in our DFT code", "nearest_atoms_of_the_replaced_atom_Å": {"Al": [2.39, 2.39], "In": [2.54, 2.54]}, "by_charge": {"+1": {"nearest_atoms_Å": {"Al": [2.44, 2.45], "In": [2.73, 2.78]}, "guest_off_its_site_Å": 0.21, "largest_move_of_a_host_atom_Å": 0.23, "the_cell's_moment_μB": 0, "highest_filled_orbital": {"eV": -0.38, "percent_on_the_guest": 11}, "lowest_empty_orbital": {"eV": 0.53, "percent_on_the_guest": 31}}, "0": {"nearest_atoms_Å": {"Al": [2.43, 2.43], "In": [2.62, 2.63]}, "guest_off_its_site_Å": 0.11, "largest_move_of_a_host_atom_Å": 0.12, "the_cell's_moment_μB": 1, "moment_on_the_guest_μB": 0.31, "highest_filled_orbital": {"eV": -0.12, "percent_on_the_guest": 24}, "lowest_empty_orbital": {"eV": 0.85, "percent_on_the_guest": 29}}, "-1": {"nearest_atoms_Å": {"Al": [2.41, 2.41], "In": [2.51, 2.51]}, "guest_off_its_site_Å": 0.02, "largest_move_of_a_host_atom_Å": 0.04, "the_cell's_moment_μB": 0, "highest_filled_orbital": {"eV": 0.2, "percent_on_the_guest": 25}, "lowest_empty_orbital": {"eV": 2.58, "percent_on_the_guest": 1}}}}, "DD-RSH-CAM": {"moments_and_shares": "Hirshfeld's and Voronoi's, in our DFT code", "nearest_atoms_of_the_replaced_atom_Å": {"Al": [2.39, 2.39], "In": [2.54, 2.54]}, "by_charge": {"+1": {"nearest_atoms_Å": {"Al": [2.44, 2.45], "In": [2.74, 2.78]}, "guest_off_its_site_Å": 0.22, "largest_move_of_a_host_atom_Å": 0.24, "the_cell's_moment_μB": 0, "highest_filled_orbital": {"eV": -0.37, "percent_on_the_guest": 12}, "lowest_empty_orbital": {"eV": 0.71, "percent_on_the_guest": 31}}, "0": {"nearest_atoms_Å": {"Al": [2.43, 2.43], "In": [2.63, 2.63]}, "guest_off_its_site_Å": 0.12, "largest_move_of_a_host_atom_Å": 0.12, "the_cell's_moment_μB": 1, "moment_on_the_guest_μB": 0.31, "highest_filled_orbital": {"eV": -0.09, "percent_on_the_guest": 25}, "lowest_empty_orbital": {"eV": 1.03, "percent_on_the_guest": 29}}, "-1": {"nearest_atoms_Å": {"Al": [2.41, 2.41], "In": [2.52, 2.52]}, "guest_off_its_site_Å": 0.02, "largest_move_of_a_host_atom_Å": 0.04, "the_cell's_moment_μB": 0, "highest_filled_orbital": {"eV": 0.24, "percent_on_the_guest": 26}, "lowest_empty_orbital": {"eV": 2.7, "percent_on_the_guest": 1}}}}}, "structure": {"host": {"relaxed_in": "r²SCAN", "relaxed_by": "our DFT code", "cell": {"a": 4.016, "c": 5.694}, "sites": [["In", "1a", 0, 0, 0], ["Al", "1c", 0.5, 0.5, 0.5], ["P", "2g", 0, 0.5, 0.2724]], "starting_structure": "a calculated one, made by putting other elements into a structure from the Materials Project or the Crystallography Open Database and relaxing it with the learned potential PET-OMat"}, "defect_in_r²SCAN": {"supercell_vectors_Å": [[-4.016, -8.033, -5.694], [4.016, -8.033, 5.694], [-8.033, 4.016, 5.694]], "the_16_nearest_atoms_from_the_guest_by_charge_Å": {"+1": [["Al", -2.13, 0.03, 1.18], ["Al", 2.13, 0.02, 1.2], ["In", -0.01, -1.91, -1.91], ["In", -0.01, 1.95, -1.93], ["P", -2.03, -2.0, 2.44], ["P", 2.03, -2.02, 2.45], ["P", 2.03, 2.04, 2.46], ["P", -2.05, 2.03, 2.46], ["P", 0.01, -3.87, -0.18], ["P", -0.01, 3.88, -0.17], ["P", -4.06, 0.01, -0.2], ["P", 4.07, 0.02, -0.15], ["P", 2.05, -1.99, -3.32], ["P", 2.06, 2.0, -3.33], ["P", -2.06, 2.0, -3.36], ["P", -2.07, -2.01, -3.35]], "0": [["Al", 2.09, 0.01, 1.23], ["Al", -2.09, 0.01, 1.22], ["In", -0.01, -1.93, -1.74], ["In", 0.0, 1.93, -1.75], ["P", -2.03, -2.01, 2.51], ["P", 2.04, -2.01, 2.51], ["P", -2.04, 2.02, 2.51], ["P", 2.04, 2.03, 2.52], ["P", -0.01, 3.94, -0.11], ["P", 0.01, -3.94, -0.11], ["P", -4.06, 0.0, -0.12], ["P", 4.06, 0.02, -0.09], ["P", 2.03, -2.01, -3.24], ["P", 2.03, 2.01, -3.24], ["P", -2.04, 2.01, -3.25], ["P", -2.05, -2.02, -3.24]], "-1": [["Al", 2.04, 0.0, 1.27], ["Al", -2.05, 0.0, 1.27], ["In", 0.0, -1.96, -1.57], ["In", 0.0, 1.95, -1.57], ["P", -2.03, -2.01, 2.58], ["P", 2.04, 2.02, 2.57], ["P", 2.05, -2.01, 2.57], ["P", -2.04, 2.02, 2.57], ["P", -0.01, 4.01, -0.04], ["P", 0.01, -4.01, -0.04], ["P", -4.05, 0.0, -0.04], ["P", 4.05, 0.01, -0.01], ["P", -2.0, 2.02, -3.15], ["P", 2.0, -2.03, -3.15], ["P", 2.0, 2.02, -3.16], ["P", -2.0, -2.03, -3.15]]}}}, "notes": {"on all the methods": ["Charges from +1 to −1 were calculated, in a supercell of 48 atoms whose images lie 10.6 Å apart. There, at one mean-value k-point, away from Γ, VASP relaxed 24 defect structures with PBEsol, and then, with r²SCAN, the best at each charge that the defect held. A relaxation stops, often at its first step in the second functional, once it is predicted to gain under 4 meV more in the first or 8 meV in the second (16 after its first step), and that gain is counted. One that runs out of steps may have up to 50 meV left. The size correction (after Kumagai and Oba) uses a static permittivity of 10.9 to 11.0 by axis. Of the structures in PBEsol, 12 began from random distortions, at charges of +1, 0 and −1. Where PBEsol left other forms near the best there, the lowest few were relaxed in r²SCAN too. That stage found no clearly lower state that is counted.", "With r²SCAN, VASP also ran the states that are stable or nearly so in a larger supercell, of 96 atoms whose images lie 13.9 Å apart, but at a charge of +1, a carrier that was held in the first cell didn't stay localised there by our test, which can be too strict. So they all keep the first cell's energies, of which that state's is less sure than usual.", "Only the nearest neighbours are listed, so longer bonds may be left out.", "Every value leaves out spin–orbit coupling, which in r²SCAN narrows the host's gap by 0.05 eV (3%).", "The host was relaxed with its symmetry kept. On a coarser k-mesh that both codes took, VASP's gap with the supercell's PAW files differs from our DFT code's in HSE06 by +0.003 eV (+0.1%), and in DD-RSH-CAM by +0.011 eV (+0.5%).", "DD-RSH-CAM's share of exact exchange comes from the electronic permittivity in r²SCAN, and wasn't made self-consistent. Fitted to the screening in the random-phase approximation on r²SCAN's bands, its inverse range is 1.22 Å⁻¹.", "The search can still miss a lower structure. In 91 settled defects of a random sample, twelve further random starting structures at each charge that they held lowered the least energy at some Fermi level by over 0.1 eV in 11, in r²SCAN's first supercell. The median of those falls was 0.4 eV (17% of the gap), and the largest 1.9 eV. Counting unstable charges too, 27 of 424 states fell by over 0.1 eV. This record's values include no such further random structures.", "To scale any error here, 0.1 eV is 4.4% of this crystal's gap in HSE06. The tests and other runs of ours that the methods' notes cite mostly used earlier builds of the programs."], "on r²SCAN": ["Aligned by the mean electrostatic potential, HSE06's valence-band top lies 0.27 eV below r²SCAN's, and its conduction-band bottom 0.08 eV above r²SCAN's, whose gap is 1.92 eV with the supercell's settings. Unless it is said below, a deep level stays put while those edges move, so its depth changes by that edge's shift.", "At a charge of −1, it has 2 Al at 2.41 Å and 2 In at 2.51 Å, where P had 2 Al at 2.39 Å and 2 In at 2.54 Å. At a charge of 0, with one unpaired electron and 76% of the atoms' spin on one Si, two P and two In, it has 2 Al at 2.43 Å and 2 In at 2.60 Å, where P had 2 Al at 2.39 Å and 2 In at 2.54 Å. At a charge of +1, it has 2 Al at 2.44 Å and 2 In at 2.70 to 2.74 Å, where P had 2 Al at 2.39 Å and 2 In at 2.54 Å.", "These energies put the crystal 14 meV per atom above its competing phases of other formulas, which is within the functional's error, so it is taken as level with them, which narrows the chemical potentials' range or fixes them.", "At a charge of 0 the defect can capture an electron from the conduction-band bottom, which frees 1.56 eV. The atoms then move, by 2.0 amu^½ Å in mass-weighted distance, and give 0.24 eV to phonons, so the emission peaks at 1.32 eV. Of that relaxation, 0.05 eV is the correction for the cell's size, mostly for the ions' polarisation beyond it. The motion and its forces are only those within the cell. By the forces that set off that motion, the phonons' mean energy is 33 meV, and so the Huang–Rhys factor is 7.2. That makes the band 0.21 eV wide at half its height in the cold, and 0.28 eV at 300 K. The two states' parabolas cross 1.8 eV up, which is the classical barrier to capture without light. Any error in HSE06's gap passes into these energies. Stiff modes rule the phonons' mean energy, so the Huang–Rhys factor is a lower bound. In our tests of an earlier version of this method in GaN, emission peaks were 0.15 to 0.9 eV too low, or 4 to 26% of its gap.", "These further numbers aren't settled. At a charge of 0 the search for a trapped hole found one that is bound by 0.70 eV, but only 22% of it lies on its leading atom. The distortion that traps the hole costs 0.26 eV, so that its light would peak at 1.31 eV.", "The level (+1/0) lies inside r²SCAN's own valence band, and would leave the gap if it moved with that edge to HSE06's. The level (+1/0) lies so near the valence-band top that the charge +1 may not be stable.", "The chemical potentials rest on energies at 0 K in r²SCAN, by our DFT code, of the elements, the host and any competing phases, each relaxed within its symmetry and searched for lower magnetic states in small cells. Those phases were picked from lists of known and predicted crystals by earlier calculations and learned potentials' estimates, so one may have been missed. Unmeasured cells that seem to be only the host with a little of the guest weren't counted."], "on HSE06": ["Our DFT code then relaxed the perfect cell and three of the defect's structures in HSE06, on the same lattice. The perfect cell's atoms hardly moved. The valence-band top and the gap of 2.27 eV are HSE06's by our DFT code for the crystal's own cell, whose atoms were relaxed likewise, but on a k-mesh and with its symmetry kept. That hardly changed the gap.", "At each structure's end our DFT code searched for a lower electronic state, with the net spin free. The atoms were held in that search, so it can miss a state that is lower only once they have moved. For the states that count it found none more than 0.03 eV lower.", "As the Fermi level rises through the gap, the defect's charge goes from +1 to 0, then −1. (+1/0) lies 0.03 eV above the valence-band top and 2.23 eV below the conduction-band bottom. (0/−1) lies 0.63 eV above the valence-band top and 1.64 eV below the conduction-band bottom.", "Counting from the valence-band top, the study from r²SCAN's energies, in the same gap, has (+1/0) at 0.07 eV; (0/−1) at 0.71 eV.", "At a charge of −1, it has 2 Al at 2.41 Å and 2 In at 2.51 Å, where P had 2 Al at 2.39 Å and 2 In at 2.54 Å. At a charge of 0, with one unpaired electron and 31% of the atoms' spin on one Si, it has 2 Al at 2.43 Å and 2 In at 2.62 Å, where P had 2 Al at 2.39 Å and 2 In at 2.54 Å. At a charge of +1, it has 2 Al at 2.44 Å and 2 In at 2.73 to 2.78 Å, where P had 2 Al at 2.39 Å and 2 In at 2.54 Å.", "The defect's own relaxation in HSE06 gained 0.01 eV at +1, 0.01 eV at 0 and 0.00 eV at −1.", "At a charge of 0 the defect can capture an electron from the conduction-band bottom, which frees 1.64 eV. The atoms then move, by 2.1 amu^½ Å in mass-weighted distance, and give 0.29 eV to phonons, so the emission peaks at 1.35 eV. Of that relaxation, 0.06 eV is the correction for the cell's size, mostly for the ions' polarisation beyond it. The motion and its forces are only those within the cell. By the forces that set off that motion, the phonons' mean energy is 33 meV, and so the Huang–Rhys factor is 8.7. That makes the band 0.23 eV wide at half its height in the cold, and 0.31 eV at 300 K. The two states' parabolas cross 1.6 eV up, which is the classical barrier to capture without light. Any error in HSE06's gap passes into these energies. Stiff modes rule the phonons' mean energy, so the Huang–Rhys factor is a lower bound. This hybrid's light, as it's calculated here, wasn't checked against measurement.", "The level (+1/0) lies so near the valence-band top that the charge +1 may not be stable."], "on DD-RSH-CAM": ["Our DFT code then relaxed the perfect cell and three of the defect's structures in DD-RSH-CAM, on the same lattice. The perfect cell's atoms moved by up to 0.01 Å, which gained 0.00 eV, and the defect's structures were given the same moves beforehand. The valence-band top and the gap of 2.38 eV are DD-RSH-CAM's by our DFT code for the crystal's own cell, whose atoms were relaxed likewise, but on a k-mesh and with its symmetry kept. That hardly changed the gap. DD-RSH-CAM's share of exact exchange falls from 100% at short range to 12% at long range, which is the inverse of the crystal's electronic permittivity, and is half way between at 0.4 Å.", "At each structure's end our DFT code searched for a lower electronic state, with the net spin free. The atoms were held in that search, so it can miss a state that is lower only once they have moved. For the states that count it found none more than 0.03 eV lower.", "As the Fermi level rises through the gap, the defect's charge goes from +1 to 0, then −1. (+1/0) lies 0.14 eV above the valence-band top and 2.24 eV below the conduction-band bottom. (0/−1) lies 0.74 eV above the valence-band top and 1.63 eV below the conduction-band bottom.", "Counting from the valence-band top, the study from r²SCAN's energies, in HSE06's gap of 2.3 eV, has (+1/0) at 0.07 eV; (0/−1) at 0.71 eV. That puts (+1/0) 2.20 eV and (0/−1) 1.56 eV below HSE06's conduction-band bottom.", "At a charge of −1, it has 2 Al at 2.41 Å and 2 In at 2.52 Å, where P had 2 Al at 2.39 Å and 2 In at 2.54 Å. At a charge of 0, with one unpaired electron and 31% of the atoms' spin on one Si, it has 2 Al at 2.43 Å and 2 In at 2.63 Å, where P had 2 Al at 2.39 Å and 2 In at 2.54 Å. At a charge of +1, it has 2 Al at 2.44 Å and 2 In at 2.74 to 2.78 Å, where P had 2 Al at 2.39 Å and 2 In at 2.54 Å.", "The defect's own relaxation in DD-RSH-CAM gained 0.01 eV at +1, 0.01 eV at 0 and 0.00 eV at −1.", "At a charge of 0 the defect can capture an electron from the conduction-band bottom, which frees 1.63 eV. The atoms then move, by 2.2 amu^½ Å in mass-weighted distance, and give 0.29 eV to phonons, so the emission peaks at 1.35 eV. Of that relaxation, 0.06 eV is the correction for the cell's size, mostly for the ions' polarisation beyond it. The motion and its forces are only those within the cell. By the forces that set off that motion, the phonons' mean energy is 33 meV, and so the Huang–Rhys factor is 8.8. That makes the band 0.23 eV wide at half its height in the cold, and 0.31 eV at 300 K. The two states' parabolas cross 1.6 eV up, which is the classical barrier to capture without light. Any error in DD-RSH-CAM's gap passes into these energies. Stiff modes rule the phonons' mean energy, so the Huang–Rhys factor is a lower bound. This hybrid's light, as it's calculated here, wasn't checked against measurement."]}, "run_times": ["HSE06 single point, with a search for lower states, in our DFT code, 2 runs (48 atoms): 66 to 74 s each on 8 vCPUs (AMD EPYC, Intel Xeon).", "HSE06 relaxation, with a search for lower states, in our DFT code, 4 runs (48 atoms): 31 to 190 s each on 8 vCPUs (AMD EPYC, Intel Xeon).", "HSE06 band edges of the host in our DFT code (4 atoms): 3 s on 16 vCPUs (AMD EPYC).", "HSE06 relaxation of the host's own cell in our DFT code (4 atoms): 10 s on 8 vCPUs (Intel Xeon).", "HSE06 band edges of the host in our DFT code (4 atoms): 5 s on 8 vCPUs (AMD EPYC).", "DD-RSH-CAM single point, with a search for lower states, in our DFT code, 2 runs (48 atoms): 85 to 191 s each on 8 vCPUs (AMD EPYC, Intel Xeon).", "DD-RSH-CAM relaxation, with a search for lower states, in our DFT code, 4 runs (48 atoms): 56 to 252 s each on 8 vCPUs (AMD EPYC).", "DD-RSH-CAM band edges of the host in our DFT code (4 atoms): 5 s on 16 vCPUs (AMD EPYC).", "DD-RSH-CAM relaxation of the host's own cell in our DFT code (4 atoms): 28 s on 8 vCPUs (Intel Xeon).", "DD-RSH-CAM band edges of the host in our DFT code (4 atoms): 12 s on 8 vCPUs (Intel Xeon).", "HSE06 single point of a reference in our DFT code, 2 runs (2 to 4 atoms): 7 to 9 s each on 8 vCPUs (AMD EPYC).", "r²SCAN single point, with a search for lower states, in our DFT code, 4 runs (48 atoms): 33 to 68 s each on 8 vCPUs (AMD EPYC, Intel Xeon).", "r²SCAN single point of a reference in our DFT code, 2 runs (2 to 4 atoms): 2 to 3 s each on 8 vCPUs (AMD EPYC).", "G₀W₀ of the host in our DFT code (4 atoms): 7 s on 16 vCPUs (AMD EPYC).", "G₀W₀ of a doped supercell in our DFT code, 2 runs (48 atoms): 32 to 43 s each on 16 vCPUs (AMD EPYC)."]}